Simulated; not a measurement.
{"formula": "Ba2CaBi2", "space_group": "Cmc2_1", "property": "point defect", "of": {"defect": "interstitial Ca"}, "method": {"name": "r²SCAN+rVV10 supercell at one k-point, searched from several starting structures in PBEsol, corrected for its size, and set against HSE06's band edges", "program": "VASP 6.6.1, with our DFT code for the band edges and the permittivity, and pydefect 0.10.1 for the correction"}, "notes": ["Charges from +2 to 0 were calculated, in a supercell of 50 atoms whose images lie 13.2 Å apart. There, at one mean-value k-point, away from Γ, VASP relaxed six defect structures with PBEsol, and then, with r²SCAN+rVV10, the best at each charge that the defect held. A relaxation stops, often at its first step in the second functional, once it is predicted to gain under 4 meV more in the first or 8 meV in the second, and that gain is counted. One that runs out of steps may have up to 50 meV left. The size correction (after Kumagai and Oba) uses a static permittivity of 14.4 to 15.3 by axis.", "Only its likeliest places were calculated, so a lower one may have been missed. Only the nearest neighbours are listed, so longer bonds may be left out.", "The remaining notes are on the crystal's structure and ground state.", "Without spin–orbit coupling, the gap in r²SCAN+rVV10 of a compound of Pb, Bi or Po can be far wider than the real one, as it is in PbTe and Bi₂Te₃.", "With spin–orbit coupling a gap in r²SCAN+rVV10 is usually too narrow, so it needn't be nearer the real one than the gap without."], "caution": "Some of these results are doubtful; see the notes after them.", "structure": {"cell": {"a": 5.169, "b": 19.292, "c": 8.694}, "sites": [["Ba", "4a", 0, 0.0361, 0], ["Ba", "4a", 0, 0.2018, 0.3338], ["Ca", "4a", 0, 0.404, 0.1521], ["Bi", "4a", 0, 0.1762, 0.7428], ["Bi", "4a", 0, 0.438, 0.7903]], "relaxed_in": "r²SCAN+rVV10", "starting_structure": "a calculated one from the Alexandria database"}, "values": {"host_band_gap_eV": 1.36, "stable_charges": [2, 1, 0], "further_charges_may_be_stable": true, "transition_levels": [{"charges": "+2/+1", "above_valence_band_eV": 1.28, "below_conduction_band_eV": 0.09, "kind": "shallow donor"}, {"charges": "+1/0", "above_valence_band_eV": 1.34, "below_conduction_band_eV": 0.02, "kind": "shallow donor"}], "formation_energy_with_fermi_level_at_valence_band_top_eV": {"+2": -1.36, "+1": -0.09, "0": 1.26}, "formation_energy_with_fermi_level_in_mid_gap_eV": 0.0, "growth_for_these_energies": {"favours_the_defect": "most", "chemical_potentials_from_elements_at_0_K_eV": {"Ca": -0.72}, "in_equilibrium_with": ["solid Ba₃Bi₂ (structure by analogy)", "solid BaCa₂Bi₂ (structure by analogy)", "solid Ba₅Bi₃ from the Materials Project"]}, "opposite_growth": {"chemical_potentials_from_elements_at_0_K_eV": {"Ca": -0.9}, "in_equilibrium_with": ["solid Ba₃Bi₂ (structure by analogy)", "solid BaCa₂Bi₂ (structure by analogy)", "solid Ba₄Bi₃ (structure by analogy)"], "adds_to_formation_energy_eV": 0.18}}, "ground_state": {"method": "r²SCAN+rVV10", "program": "our DFT code", "energy_above_hull_meV_per_atom": 1, "magnetic_order": "none"}, "notes_on_the_results": {"notes": ["Aligned by the mean electrostatic potential, HSE06's valence-band top lies 0.15 eV below r²SCAN+rVV10's, and its conduction-band bottom 0.11 eV above r²SCAN+rVV10's, whose gap is 1.11 eV with the supercell's settings. These values leave out spin–orbit coupling, which narrows the ground state's gap by 0.37 eV. Unless it is said below, a deep level stays put while those edges move, so its depth changes by that edge's shift.", "The level (+2/+1) is shallow: no deeper state of its electron was found by a search that began in PBEsol, and a hydrogen-like model with a calculated band mass of 0.35 free-electron masses binds it by roughly 0.086 eV. The level (+1/0) is shallow: no deeper state of its electron was found by a search that began in PBEsol, and a hydrogen-like model with a calculated band mass of 0.35 free-electron masses binds it by roughly 0.022 eV.", "At a charge of +2, it has 4 Bi at 3.12 to 3.28 Å, 1 Ba at 3.65 Å and 1 Ca at 3.71 Å, and one Ba atom has moved 1.1 Å away from it.", "These energies put the crystal 1 meV per atom above its competing phases of other formulas, which is within the functional's error, so it is taken as level with them, which narrows the chemical potentials' range or fixes them. From its element at 0 K, whatever else that would form, it costs 0.72 eV less.", "No run was made at a negative charge, since the search stops where PBEsol shows no level of the defect's own for more electrons, so such a state isn't ruled out.", "With the Fermi level less than 0.68 eV above the valence-band top its energy is below zero, so it would form until it had pushed the Fermi level back."], "on_the_method": {"known_error": "This sort of defect wasn't checked systematically, but donors' levels deeper than 0.1 eV were 0.4 eV from measured ones on average, and anion vacancies' 0.6 eV; formation energies were 0.5 eV off for Schottky and Frenkel pairs, nearly all in halides, and a like calculation of neutral oxygen vacancies was 0.8 eV off."}}, "run_times": {"this_property": ["Our DFT code, r²SCAN single point, 2 runs (10 atoms): 14 s (24 k-points) and 33 s (120 k-points) on 4 vCPUs (AMD EPYC).", "Our DFT code, r²SCAN single point with band energies, 2 runs (10 atoms, 24 k-points): 16 s (bands at 8 k-points) and 36 s (bands at 49 k-points) on 4 vCPUs (AMD EPYC).", "Our DFT code, HSE06 single point with band energies (10 atoms, 48 k-points, bands at 1 k-point): 1.8 min on 32 vCPUs (AMD EPYC).", "Our DFT code, r²SCAN single point with band energies (10 atoms, 48 k-points, bands at 4 k-points): 19 s on 4 vCPUs (AMD EPYC).", "Our DFT code, r²SCAN DFPT Γ-point phonons, permittivity and Born charges with their ground state (10 atoms, 48 k-points, 324-point k-mesh for the density and further k-points of its own for the field's response): 2.6 min on 16 vCPUs (AMD EPYC).", "pydefect, finite-size charge corrections, 5 runs: 2 s each on 4 vCPUs (AMD EPYC), summing to 10 s.", "Its runs, timed or not, include those on the perfect crystal, and any on an element, but not those behind its hull of competing phases."]}}